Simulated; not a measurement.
{"formula": "KCa2CeBr8", "space_group": "P2/m", "property": "refractive index and optical absorption", "method": {"name": "r²SCAN+U by independent particles, moved to HSE06's gap, without excitons, local fields, phonons or spin–orbit coupling", "program": "dft", "known_error": "We have no test on magnets, and in our tests on 54 other crystals with direct gaps over 1.2 eV, it missed the refractive index measured below the gap by 3% on average."}, "notes": ["Spin–orbit coupling, which is left out, splits a partly filled f shell, and may change the gap and this spectrum markedly.", "The onsets share the error of HSE06's gap. We have no test on such magnets, and in our tests on 44 magnetic insulators of 3d metals HSE06 missed the measured gap by 0.7 eV on average.", "Coordinates of k are in the reciprocal axes of the conventional cell.", "The remaining notes are on the crystal's structure and ground state.", "In our tests on UO₂, CeO₂ and CeF₃, the gap in r²SCAN+U was about 1 to 3 eV too narrow (against the measured gaps in Chen and Kaltsoyannis, J. Phys. Chem. C 126, 11426, 2022; Lukens et al., Chemical Science, 2023; and Itoh et al., Journal of Luminescence, 2009).", "r²SCAN+U can choose the wrong magnetic order, or give one to a crystal that really has none."], "caution": "Some of these results are doubtful; see the notes after them.", "values": {"refractive_index_at_long_wavelengths": 1.65, "electronic_permittivity": 2.71, "refractive_index_at_589_nm": 1.66, "refractive_index_at_589_nm_by_polarisation": {"at 36° from c": 1.65, "at 37° from a": 1.67, "along b": 1.67}, "birefringence_at_long_wavelengths": 0.025, "birefringence_at_589_nm": 0.027, "abbe_number": 50, "onset_of_direct_absorption_at_1_per_μm_eV": 5.86, "onset_above_band_gap_eV": 1.02, "onset_of_direct_absorption_at_10_per_μm_eV": 7.5, "direct_absorption_at_589_nm_per_μm": 0, "efficiency_of_an_ideal_solar_cell_0.5_μm_thick_by_direct_absorption_percent": 0.0}, "structure": {"cell": {"a": 6.751, "b": 8.978, "c": 7.097, "beta": 90.2}, "sites": [["K", "1a", 0, 0, 0], ["Ca", "2l", 0.5, 0.2434, 0.5], ["Ce", "1b", 0, 0.5, 0], ["Br", "2m", 0.2708, 0, 0.6392], ["Br", "2n", 0.264, 0.5, 0.6607], ["Br", "4o", 0.2509, 0.273, 0.1663]], "relaxed_in": "r²SCAN+U (U = 1 eV on Ce)", "starting_structure": "a calculated one from the Alexandria database"}, "ground_state": {"method": "r²SCAN+U", "program": "dft", "energy_above_hull_meV_per_atom": 47, "magnetic_order": "ferromagnetic", "kind_of_order_is_decided_in_this_method": false}, "notes_on_the_results": {"notes": ["Every transition is moved up by 2.72 eV, which makes the least direct gap 4.84 eV, as in HSE06. That is also its band gap, to within 0.02 eV. The spectrum's run in the DFT code moved the transitions up by 2.03 eV, and our own script moved them from there to HSE06's direct gap, keeping their dipoles and finding the change in ε₁ by the Kramers–Kronig relation.", "The transition across r²SCAN+U's least direct gap, at the zone-boundary point k = (0, 0.5, 0.5), is forbidden or nearly so: its Kane energy 2|p|²/m is under 0.01 eV. No transition at that point up to 3.0 eV higher has a mean Kane energy of 1 eV.", "Direct absorption that is under 1 per μm, but can still matter in a thick piece, begins at the least direct gap of 4.84 eV.", "Some polarisation reaches 1 per μm at 5.82 eV, and at 6.00 eV all of them do, a spread of 0.18 eV. The first polarisation lies at 36° from a and the last at 40° from c, 86° apart. In between, the strongest absorption falls back to 0.39 per μm, at 5.94 eV.", "Up to 12 eV, the mean ε₂, smoothed by 0.1 eV, has peaks of 4.2 at 9.5 eV and 3.7 at 11.0 eV.", "The mean indices, the absorption, its onsets and the efficiency are from n and k averaged over the three principal polarisations, whose permittivities are the eigenvalues of the complex tensor. The electronic permittivity is the mean of those eigenvalues in the static limit, and so needn't be the mean index squared.", "The shift exceeds the gap that it corrects, so the strength of the absorption near the edge is uncertain. Where that absorption is strong, the index is uncertain too, even at long wavelengths. In a magnet one shift for all transitions is crude, and those within an ion's own shell, which colour many such crystals, are missing. r²SCAN+U misplaces the f levels of Ce, so the transitions from or to them are unreliable.", "The remaining notes are on the crystal's structure and ground state.", "The magnetic order is undecided, since the lowest states are too close to rank with confidence."]}, "run_times": {"this_property": ["HSE06 single point with band energies (12 atoms, 3×3×3 k-mesh, bands at 8 k-points, spin-polarised): 9.8 min on 16 vCPUs (Intel Xeon).", "HSE06 single point with band energies (12 atoms, 3×3×3 k-mesh, bands at 8 k-points, spin-polarised): 3.5 min on 32 vCPUs (Intel Xeon).", "PBEsol+U single point (12 atoms, 8 k-points, spin-polarised): 36 s on 4 vCPUs (Intel Xeon).", "PBEsol+U single point (12 atoms, 8 k-points, spin-polarised): 9 s on 16 vCPUs (Intel Xeon).", "PBEsol+U search for the lowest filling of the orbitals (12 atoms, 8 k-points, spin-polarised, light settings): 80 s on 4 vCPUs (Intel Xeon).", "r²SCAN+U single point with independent-particle optics, 2 runs (12 atoms, 108 k-points, spin-polarised): 30 s (1 k-point for the optics, 47 empty bands) and 6.3 min (96 empty bands, k·p interpolation between the k-points) on 16 vCPUs (AMD EPYC).", "Together these used 6.5 vCPU-hours.", "Of these, the runs added for a hybrid functional (methods run: HSE06, PBEsol+U) used 4.6 vCPU-hours.", "Of these, the runs added for an absorption spectrum (methods run: r²SCAN+U) used 1.8 vCPU-hours.", "A calculation may also rest on runs that weren't added for it."]}}